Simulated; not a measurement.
{"formula": "Sr3Cu4Sn4", "space_group": "I-43m", "property": "Bader charges", "method": {"name": "r²SCAN, with Bader's analysis of the density", "program": "our DFT code", "known_error": "In our tests on over 100 crystals, our DFT code's and VASP's mean charges of an element differed by 0.01 e in the median, and by about 0.3 e at most, in perchlorates, where our DFT code's match a calculation with all the electrons."}, "notes": ["A Bader charge is not an oxidation state: in a salt it's usually smaller, and in an alloy it also counts how the atoms share the space.", "Our own script averages the atoms' charges, and gives any maximum of the density on a bond between two like atoms of a non-metal or metalloid to those atoms.", "Electrons between the atoms, as in an electride, count as an atom's unless the density has a maximum there.", "The values leave out spin–orbit coupling."], "values": {"mean_charges_e": {"Sr": 1.33, "Cu": -0.28, "Sn": -0.72}, "mean_basin_volumes_Å3": {"Sr": 20.7, "Cu": 16.4, "Sn": 34.0}}, "structure": {"cell": {"a": 8.079}, "sites": [["Sr", "6b", 0, 0.5, 0.5], ["Cu", "8c", 0.1174, 0.1174, 0.1174], ["Sn", "8c", 0.3025, 0.3025, 0.3025]], "relaxed_in": "r²SCAN", "starting_structure": "a calculated one from the Alexandria database"}, "ground_state": {"method": "r²SCAN", "program": "our DFT code", "energy_above_hull_meV_per_atom": 119, "magnetic_order": "none"}, "run_times": {"this_property": ["Our DFT code, r²SCAN single point with Bader charges (11 atoms, 7×7×7 k-mesh): 41 s on 4 vCPUs (Intel Xeon)."]}}